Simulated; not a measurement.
{"formula": "Ga7AlP8", "space_group": "F-43m", "property": "point defect", "of": {"defect": "Mg on Al's site"}, "method": {"name": "DD-RSH-CAM supercell at one k-point, with the atoms held where r²SCAN left them after a search in PBEsol, and corrected for its size", "program": "VASP 6.6.1, with our DFT code for the band gap and the permittivities, and pydefect 0.10.1 for the correction", "known_error": "Four deep acceptors' levels were 0.4 to 1.2 eV deeper than measured."}, "notes": ["Charges from +1 to −1 were calculated, in a supercell of 64 atoms whose images lie 10.9 Å apart. There, at one mean-value k-point, away from Γ, VASP relaxed eight defect structures with PBEsol, and then, with r²SCAN, the best at each charge that the defect held. A relaxation stops, often at its first step in the second functional, once it is predicted to gain under 4 meV more in the first or 8 meV in the second, and that gain is counted. One that runs out of steps may have up to 50 meV left. The size correction (after Kumagai and Oba) uses a static permittivity of 11.2.", "Only the nearest neighbours are listed, so longer bonds may be left out.", "A shallow level's depth isn't the hybrid's own, since the model takes its mass and permittivity from the study in r²SCAN.", "The remaining notes are on the crystal's structure and ground state.", "The gap in r²SCAN is typically 20 to 30% too narrow, by our tests."], "caution": "Some of these results are doubtful; see the notes after them.", "structure": {"cell": {"a": 10.912}, "sites": [["Ga", "4a", 0, 0, 0], ["Ga", "24g", 0.0001, 0.25, 0.25], ["Al", "4b", 0.5, 0.5, 0.5], ["P", "16e", 0.375, 0.375, 0.375], ["P", "16e", 0.875, 0.875, 0.875]], "relaxed_in": "r²SCAN", "starting_structure": "an ordered model of a disordered alloy, made by putting other elements into a structure from the Materials Project or the Crystallography Open Database and relaxing it with the learned potential PET-OMat"}, "values": {"host_band_gap_eV": 2.33, "stable_charges": [0, -1], "transition_levels": [{"charges": "0/-1", "above_valence_band_eV": 0.07, "below_conduction_band_eV": 2.27, "kind": "shallow acceptor"}]}, "ground_state": {"method": "r²SCAN", "program": "our DFT code", "energy_above_hull_meV_per_atom": 2, "magnetic_order": "none"}, "notes_on_the_results": {"notes": ["VASP then ran DD-RSH-CAM on two of the defect's structures and on the perfect cell, with the atoms held. Those are the states that were stable in r²SCAN or might become so, and the hybrid hasn't tested any other charge. The valence-band top is the perfect cell's highest level, moved by r²SCAN's step from its k-point to the true top, and the gap of 2.3 eV is DD-RSH-CAM's by our DFT code. DD-RSH-CAM's share of exact exchange falls from 100% at short range to 11% at long range, which is the inverse of the crystal's electronic permittivity, and is half way between at 0.4 Å.", "As the Fermi level rises through the gap, the defect's charge goes from 0 to −1. (0/−1) is shallow: no deeper state of its hole was found, and a hydrogen-like model with a calculated band mass of 0.61 free-electron masses binds it by roughly 0.066 eV. No positive state was found to be stable in the gap.", "Counting from the valence-band top, the study from r²SCAN's energies, in HSE06's gap of 2.3 eV, has (0/−1) shallow, about 0.066 eV from the valence-band top by a hydrogen-like model.", "At a charge of −1, it has 4 P at 2.45 Å, where Al had 4 P at 2.36 Å.", "In DD-RSH-CAM some of the charge is in a band at a charge of 0, so that state is left out.", "These further numbers aren't settled. A state at a charge of 0 isn't counted, since some of the charge is in a band. If it is counted, then by DD-RSH-CAM's own states, at 0 and −1, (0/−1) lies 0.22 eV above the valence-band top. The energy of so spread a hole depends on the cell. At its one k-point, the perfect crystal's highest filled level lies 0.19 eV below the valence-band top, and the hole gains up to 0.19 eV by exchange with itself."]}, "run_times": {"this_property": ["Our DFT code, r²SCAN DFPT permittivity and Born charges with their ground state (16 atoms, 4×4×4 k-mesh, 4×4×4 k-mesh for the density and further k-points of its own for the field's response): 19 s on 16 vCPUs (AMD EPYC).", "Our DFT code, RPA@r²SCAN dielectric matrix at one q-point with its ground state (16 atoms, 1 k-point, 1,355 empty bands, 150 eV screening cutoff): 18 s on 16 vCPUs (AMD EPYC).", "Our DFT code, DD-RSH-CAM single point (16 atoms, 3×3×3 k-mesh): 26 s on 16 vCPUs (AMD EPYC).", "Our DFT code, DD-RSH-CAM's screened stand-in single point with band energies (16 atoms, 3×3×3 k-mesh, bands at 2 k-points): 34 s on 16 vCPUs (AMD EPYC).", "Our DFT code, r²SCAN single point (16 atoms, 3×3×3 k-mesh): 6 s on 4 vCPUs (AMD EPYC).", "Our DFT code, HSE06 single point with band energies (16 atoms, 3×3×3 k-mesh, bands at 2 k-points): 29 s on 16 vCPUs (AMD EPYC).", "Our DFT code, r²SCAN single point with band energies (16 atoms, 4×4×4 k-mesh, bands at 4 k-points): 12 s on 4 vCPUs (AMD EPYC).", "Our DFT code, r²SCAN DFPT Γ-point phonons, permittivity and Born charges with their ground state (16 atoms, 4×4×4 k-mesh, 4×4×4 k-mesh for the density and further k-points of its own for the field's response): 49 s on 16 vCPUs (AMD EPYC).", "pydefect, finite-size charge corrections, 8 runs: 2 to 3 s each on 4 vCPUs, summing to 17 s.", "Its runs, timed or not, include those on the perfect crystal, and the semilocal search for the defect's structures."]}}